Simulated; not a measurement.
{"formula": "LaAlO3", "space_group": "Pm-3m", "property": "vacancy", "of": {"defect": "La vacancy", "charge": 0}, "method": {"name": "r²SCAN supercell, relaxed in a fixed cell", "program": "dft", "known_error": "In 25 pure metals the vacancy's energy was 0.3 eV from the measured one on average and up to 1.1 eV off, and five vacancies other than O's in compounds with a gap were 0.2 to 1.1 eV too low; no alloy or metallic compound was checked, and of magnetic compounds only two oxides, whose O vacancies were 0.3 and 0.9 eV too high."}, "notes": ["It is in a supercell of 80 atoms that repeats every 10.7 Å.", "In the compound the chemical potential of La is at most its element's, and wherever it is lower, the vacancy costs less by as much.", "Only the neutral defect was calculated, though in a crystal with a gap a charged one may cost less.", "The remaining notes are on the crystal's structure and ground state.", "A measured crystal that otherwise matches it is reported with a distortion to a lower symmetry, which the calculated one lacks.", "The gap in r²SCAN is typically 20 to 30% too narrow, by our tests."], "caution": "Some of these results are doubtful; see the notes after them.", "values": {"formation_energy_with_its_atom_put_in_its_element_eV": 13.04, "the_same_with_no_atom_moved_eV": 14.47, "element_as": "double hcp La (space group P6_3/mmc)", "change_of_net_moment_muB": null}, "structure": {"cell": {"a": 3.787}, "sites": [["La", "1a", 0, 0, 0], ["Al", "1b", 0.5, 0.5, 0.5], ["O", "3c", 0, 0.5, 0.5]], "relaxed_in": "r²SCAN", "starting_structure": "a calculated one from the Materials Project"}, "ground_state": {"method": "r²SCAN", "program": "dft", "energy_above_hull_meV_per_atom": 0, "magnetic_order": "none"}, "notes_on_the_results": {"notes": ["Relaxing moves the nearest atoms: 12 O by 0.09 Å outwards.", "It has no moment in this cell, where both spins share an odd number of electrons equally, though a lone vacancy would have at least one unpaired. The crystal's gap in r²SCAN is 4.02 eV, and the vacancy leaves 3.0 holes in the valence band or near it. Electrons or holes crowd the band of so small a cell, and an estimate of that, 0.25 eV, has been taken off the energy. Even so, the vacancy's energy can lie 0.5 eV from a lone one's.", "Many real oxides, nitrides and halides trap a hole on one or two anions beside a cation's vacancy, and a functional without exact exchange tends to spread it. So such a vacancy's empty levels may lie much deeper in the gap, and nothing here shows that it is a shallow acceptor.", "A learned potential (PET-OMat) finds the crystal itself ready to distort, which may be its own error, so DFT started from the undistorted crystal. There was no general search for other minima, and one may be lower. Two further starting structures for DFT had a new bond between two of the vacancy's anions. Those gave no clearly lower form. Also relaxed: the same site from a starting structure with bonded anions, 1.14 eV higher (its largest move is O's 0.64 Å and its shortest new contact is O–O at 1.53 Å); the same site from a starting structure with bonded anions, 1.80 eV higher (its largest move is O's 1.27 Å and its shortest new contact is O–O at 1.34 Å)."]}, "run_times": {"this_property": ["The learned potential PET-OMat, relaxations of a supercell with a vacancy (79 atoms, 1 defect position): 20 s on 16 vCPUs (AMD EPYC).", "r²SCAN relaxation in a fixed cell, 5 runs (2×2×2 k-mesh): from 13 s (80 atoms, 4 steps) to 94 s (79 atoms, spin-polarised, 10 steps) on 16 vCPUs (AMD EPYC), summing to 3.1 min.", "r²SCAN single point, 6 runs (79 atoms, 2×2×2 k-mesh, spin-polarised): 19 to 37 s each on 16 vCPUs (AMD EPYC), summing to 2.7 min.", "r²SCAN single point, 4 runs: from 2 s (5 atoms, 128 k-points) to 39 s (79 atoms, 2×2×2 k-mesh) on 4 vCPUs, summing to 79 s.", "Together these used 1.7 vCPU-hours.", "Its runs, timed or not, include those on the perfect crystal, but not any shared ones behind its element's energy."]}}